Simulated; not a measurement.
{"formula": "Lu5Ga3O", "space_group": "I4/mcm", "property": "relaxed structure and formation energy", "method": {"name": "r²SCAN", "program": "dft", "known_error": "On alloys and other crystals with few anions or none in our tests, it missed measured formation enthalpies by 0.05 eV per atom and volumes by 1.5% on average. Its competing phases and elements may have used one too. Put on one zero, their energies agreed within 0.13 meV per atom in nine of ten, but about one magnetic run in fifty ended in another state."}, "notes": ["A learned potential took the relaxation's first steps, and DFT finished it. No distortion of lower symmetry was looked for, except any that an order of spins or orbitals brings, so the crystal may be unstable against one.", "The hull is built from a list of measured and predicted phases of these elements, in the same method. Most of those were relaxed by a learned potential and then loosely by DFT, which in a few left the potential's cell as it was.", "The states at the Fermi level are averaged over about 0.1 eV.", "A label such as Lu1 counts that element's sites, in the structure's order.", "The formation energy is relative to hcp Lu (ferromagnetic in r²SCAN, unlike the real metal; the moments lower that metal by about 25 meV per Lu atom), α-Ga and O₂ molecules.", "Our list of phases has no other structure of this formula, so none was compared."], "caution": "Some of these results are doubtful; see the notes after them.", "values": {"formation_energy_eV_per_atom": -1.228, "energy_above_hull_meV_per_atom": 0, "cohesive_energy_eV_per_atom": 4.9, "band_gap_eV": 0.0, "states_at_fermi_level_per_eV_per_atom": 0.13, "unenhanced_sommerfeld_coefficient_mJ_per_K2_per_mol_of_atoms": 0.31, "density_g_per_cm3": 9.55, "volume_Å3_per_atom": 21.25, "magnetic_order": "none", "dimensions_of_bonding": 3, "is_polar": false, "nearest_neighbours_Å": {"Lu–O": 2.18, "Ga–Ga": 2.66, "Lu–Ga": 2.95}, "neighbours": {"Lu1": "6 Ga (4 at 2.95 and 2 at 3.43 Å) and 8 Lu at 3.48 Å", "Lu2": "1 O at 2.18 Å, 5 Ga (2 at 2.97, 1 at 3.06 and 2 at 3.13 Å) and 4 Lu (2 at 3.36 and 2 at 3.48 Å)", "Ga1": "10 Lu (8 at 3.13 and 2 at 3.43 Å)", "Ga2": "1 Ga at 2.66 Å and 8 Lu (2 at 2.95, 4 at 2.97 and 2 at 3.06 Å)", "O": "4 Lu at 2.18 Å [OLu₄ tetrahedron, angles 101 to 114°]"}, "lowest_mixture_of_other_formulas": [{"formula": "Lu3Ga2", "space_group": "I4/mcm", "share_of_atoms": 0.741, "formation_energy_eV_per_atom": -0.607, "structure_is_from": "the Materials Project"}, {"formula": "Lu2O3", "space_group": "Ia-3", "share_of_atoms": 0.185, "formation_energy_eV_per_atom": -3.86, "structure_is_from": "the Materials Project"}, {"formula": "LuGa", "space_group": "Cmcm", "share_of_atoms": 0.074, "formation_energy_eV_per_atom": -0.686, "structure_is_from": "the Materials Project"}], "energy_above_that_mixture_meV_per_atom": -13}, "structure": {"cell": {"a": 7.464, "c": 13.728}, "sites": [["Lu", "4c", 0, 0, 0], ["Lu", "16l", 0.1593, 0.6593, 0.1493], ["Ga", "4a", 0, 0, 0.25], ["Ga", "8h", 0.3739, 0.8739, 0], ["O", "4b", 0, 0.5, 0.25]], "relaxed_in": "r²SCAN", "before_relaxation": {"source": "a guess, made by putting other elements into another crystal's structure, and relaxing or resizing it with learned potentials", "space_group": "I4/mcm", "cell": {"a": 7.514, "c": 13.397}, "sites": [["Lu", "4c", 0, 0, 0], ["Lu", "16l", 0.1585, 0.6585, 0.1481], ["Ga", "4a", 0, 0, 0.25], ["Ga", "8h", 0.3722, 0.8722, 0], ["O", "4b", 0, 0.5, 0.25]]}}, "notes_on_the_results": {"notes": ["The relaxed crystal is itself among the listed phases, one built by analogy with a form of Ce₅Pb₃O.", "No lower state came from starting with parallel spins.", "It has no gap, as the valence and conduction bands overlap, by at least 0.34 eV.", "Its bands, in r²SCAN, touch or overlap only slightly, and that functional can close a real gap."]}, "run_times": {"relaxation_and_ground_state": ["The learned potential PET-MAD, first guess at the structure, which DFT may not use (18 atoms): 13 s on 4 vCPUs (Intel Xeon).", "r²SCAN single point, 2 runs (18 atoms): 22 s (5×5×5 k-mesh, light settings) and 30 s (3×3×3 k-mesh, spin-polarised) on 4 vCPUs (AMD EPYC).", "r²SCAN single point, 3 runs (18 atoms): from 12 s (245 k-points) to 17 s (5×5×5 k-mesh, spin-polarised, light settings) on 16 vCPUs (AMD EPYC), summing to 45 s.", "r²SCAN relaxation (18 atoms, 5×5×5 k-mesh, 5 steps): 18 s on 16 vCPUs (AMD EPYC).", "r²SCAN single point with band energies, 3 runs (18 atoms, 147 k-points): from 13 s (bands at 18 k-points) to 55 s (bands at 200 k-points) on 16 vCPUs (AMD EPYC), summing to 89 s.", "Together these used 45 vCPU-minutes."]}}